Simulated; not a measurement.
{"formula": "Sc2RuZn", "space_group": "P4/mmm", "property": "optical response and colour of a metal", "method": {"name": "r²SCAN", "program": "dft", "known_error": "In our tests on 21 metals, its reflectance near 633 nm missed the measured one by 4 percentage points in the median, but by 19 to 28 in copper, TiN and AuAl₂, and in an earlier test by 38 in VN."}, "notes": ["The spectrum is that of independent particles, without local fields or spin–orbit coupling. The free electrons' damping isn't calculated, but taken as 0.1 eV. The transitions between bands are smeared by 0.1 eV, and their lifetimes, which would smooth peaks and dips, are left out.", "A reflectance is a flat surface's at normal incidence, and the colour is that of its mirror reflection in daylight. They and ε are means over polarisations. The film is free-standing and has that mean ε, and the sunlight is AM1.5G. The sphere is far smaller than the wavelength, and a value for a range is a mean over photon energy.", "The lowest plasmon is taken as the first energy at which ε₁ rises through zero with an ε₂ under 2, or under 5 if that zero is sharp. The strongest peak of energy loss can lie far higher. Over 8 eV ε₁ often grazes zero, so the plasmon can be many eV wide, and another zero could have counted. Its energy hasn't been tested against measurement."], "caution": "The crystal's structure or ground state is in some doubt; see the notes after the results.", "structure": {"cell": {"a": 3.268, "c": 6.545}, "sites": [["Sc", "2g", 0, 0, 0.2321], ["Ru", "1c", 0.5, 0.5, 0], ["Zn", "1d", 0.5, 0.5, 0.5]], "relaxed_in": "r²SCAN", "starting_structure": "a calculated one from the Open Quantum Materials Database"}, "values": {"unscreened_plasma_energy_of_free_electrons_eV": 5.3, "least_unscreened_plasma_energy_over_polarisations_eV": 4.98, "polarisation_of_plasmon_and_onset": "along c", "lowest_plasmon_eV": 13.18, "interband_onset_eV": null, "reflectance_percent": {"450 nm": 42, "550 nm": 48, "633 nm": 49, "650 nm": 49}, "permittivity_at_633_nm": {"ε1": 2.9, "ε2": 18}, "interband_ε2": {"0.5 eV": 38, "0.75 eV": 8.7, "1 eV": 8.2, "1.25 eV": 18, "1.5 eV": 16, "2 eV": 17, "3 eV": 12, "5 eV": 11}, "colour_CIELAB": {"L*": 75, "a*": -2, "b*": 6, "C*": 7}, "sunlight_absorbed_by_an_opaque_piece_percent": 45, "daylight_through_a_10_nm_film_percent": 27, "width_of_hyperbolic_range_eV": 0.0, "absorption_of_a_small_sphere_in_water_um2_per_um3": {"400 to 700 nm": 16, "700 to 1350 nm": 7.7}, "mean_interband_ε2_from_800_to_2500_nm": 14}, "ground_state": {"method": "r²SCAN", "program": "dft", "energy_above_hull_meV_per_atom": 0, "magnetic_order": "none"}, "notes_on_the_results": {"notes": ["The free electrons' plasma energy is 5.30 eV (5.0 across c and 5.9 along c). The plasmon is given for light polarised along c, where the crystal conducts best. That polarisation's ε₁ first rises through zero at 1.61 eV, but with an ε₂ of 9.6 that is too damped to count as a plasmon. The lowest zero that is sharp, or has little loss, is the plasmon at 13.18 eV.", "Up to 8 eV, the mean ε₂ of the transitions between bands has local peaks of 18 at 1.3 eV and 19 at 4.2 eV. For light polarised along c, the ε₂ of the transitions between bands is already over 1 at 0.3 eV, the lowest energy that is looked at, so no onset is given. A clear window, in which it stays under 1 just above the plasmon, is looked for only where the plasmon lies under 5 eV.", "Between 0.5 and 5 eV, a small sphere of it in water absorbs with its most prominent peak at 3.40 eV, where its cross-section for each volume is 24 μm² per μm³ and ε is 2.8 + 12i for the polarisation that absorbs most. By 5 eV that cross-section has risen further, to 49. The sphere's plasmon needs ε₁ near −3.5 and a small ε₂.", "From 0.98 eV to 1.60 eV, ε₁ is negative for one polarisation and positive for another, and that is the widest of several such stretches. But to count as hyperbolic it has to be larger in size than ε₂ in both, and no such range is 0.05 eV wide. Within that stretch it comes nearest at 1.08 eV, where ε is 8.2 + 17i across c and −23 + 9.1i along c.", "The remaining notes are on the crystal's structure and ground state.", "Learned potentials relaxed some other structures of this formula and put them higher, and DFT didn't calculate them, so one may still be lower."]}, "run_times": {"this_property": ["r²SCAN single point with independent-particle optics (4 atoms, 968 k-points, 37 empty bands): 7.1 min on 4 vCPUs (AMD EPYC)."]}}